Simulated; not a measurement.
{"material": "amorphous SiO₂/largely crystalline HfO₂ with an oxide layer of 75% Ti and 25% Pr", "family": "dipole layers between amorphous silica and largely crystalline hafnia", "design": {"dopant": "Ti", "codopant": "Pr", "share": 25}, "added_cations_1e14_per_cm2": {"Pr": 1.81, "Ti": 5.44}, "method": "Learned potentials made this structure. NEP89 quenched the two films, and PET-MAD relaxed them, and then, with every mass set to 25 u, melted the middle of the stack at 5000 K, held it at 3200 K for 4.5 ps, cooled it to 1400 K in 9 ps and then to 100 K, and relaxed it. r²SCAN in our DFT code at 500 eV (PAW, Γ point, dipole correction) then relaxed it for up to 12 steps, towards 0.12 eV/Å. Atoms tagged 0 stayed where the potentials put them, and those tagged 2 moved as one body. The undoped stacks' and crystalline oxides' values were calculated beforehand in our DFT code, with the same PAW files. A threshold shift is the vacuum step of a blank, which is the same stack with a layer of HfO₂, less this stack's. The learned potential is poor for open 4f shells, so it melted La in place of Pr, and only the DFT relaxation tells the two apart. There Pr is trivalent, with its 4f electrons held in the core, so their levels are left out of the gap.", "check_against_measurements": "This method missed its check: for six elements, differences between mean shifts were 0.32 V off, where 0.25 was allowed and predicting no change gives 0.44. That supports a large change's direction, and not its size. The other quantities are unchecked. No measured shift was compared for Pr. Measured with Ti alone, in other stacks: about +0.25 V for 1 nm of its oxide (Maeng et al., Applied Physics Letters 96, 082905, 2010).", "limits": "There is no silicon channel, gate metal or fixed charge, and the layer was put at the interface by hand. The potentials have no explicit long-range electrostatics. PET-MAD's energies favour large dipoles more than r²SCAN's do, so it probably exaggerates differences between layers. The slab's free faces can set its gap. The melt's height is fixed by an assumed volume for each oxide, which the added thickness mostly repeats.", "note": "This is one small glass. Its step scatters from glass to glass by 0.6 to 1.2 V, depending on the layer, so only the mean of many is a prediction. A state's shares are as our DFT code divides it among the atoms, and another division would give other shares.", "caution": "Some of these results are doubtful; see the notes after them.", "zero_of_the_shifts": "The blank only adds HfO₂ to HfO₂, which should shift nothing, yet its vacuum step lies 0.26 ± 0.05 V from that of the stack with no layer, for an unknown cause. So the zero of these shifts is unsure by about that much, and those from the blank were mostly more negative than the measured ones. This layer's mean shift is negative from the blank and positive from the stack with no layer, so the calculation doesn't show which way it moves a threshold.", "threshold_shift_of_all_cells_V": {"mean": -0.144, "standard_error": 0.068, "cells": 127, "mean_from_the_stack_with_no_layer": 0.122}, "r2SCAN": {"vacuum_step_hafnia_less_silica_eV": -1.23, "slab_gap_eV": 3.267, "highest_filled_state_shares": {"O": 0.95, "Si": 0.0, "Hf": 0.05, "Ti": 0.0, "Pr": 0.0}, "lowest_empty_state_shares": {"O": 0.23, "Si": 0.01, "Hf": 0.04, "Ti": 0.71, "Pr": 0.01}, "threshold_shift_V": -0.446, "largest_force_left_eV_per_angstrom": 0.826, "dopants": {"Pr": {"effective_coordination_number": 5.0, "oxygen_bond_angstrom": 2.395, "share_of_its_oxygens_on_Si": 0.18, "share_of_its_oxygens_on_Hf": 0.82}, "Ti": {"effective_coordination_number": 4.21, "oxygen_bond_angstrom": 1.856, "share_of_its_oxygens_on_Si": 0.22, "share_of_its_oxygens_on_Hf": 0.7}}, "Si_O_Si_bridges": 44, "oxygens_on_one_Si": 8, "O_O_bonds": 0}, "structure_from_the_learned_potentials": {"cell_angstrom": [10.5, 10.5, 29.0], "elements": "O O O O Si O O Si Si Si O O Si O O O O Si Si O O O O O Si Si O Si O O O O O Si Si Si O Si Si Si Si O O O O O O Si O O O O O O O O O O Si Si Si O O Si O O Si O O O Si O O O Hf O O Hf O O O Hf O O Hf O Hf Hf O O O O Hf Hf Hf O O O Hf Hf O O O O O O O Hf Hf Hf Hf O O Hf Hf O O O O Hf O O Hf Hf O Hf O Hf O O O Hf O O O O O O Hf O O O O O Ti O O Ti O O Ti O O O Pr O O O Ti Pr O Ti O O Ti O O", "tags": "01001011111001110110111010011010100000000111001001101010000100000110111021211212122221222112111221122222221111111222111112112112121212122222121111111111111111111111111", "positions_angstrom": [[6.782, 2.084, 7.409], [8.864, 8.691, 10.529], [2.41, 1.189, 8.206], [6.141, 0.869, 5.169], [1.217, 6.461, 11.86], [6.708, 7.78, 6.437], [5.387, 6.721, 12.433], [4.438, 10.091, 11.548], [10.258, 5.028, 9.704], [6.953, 6.478, 11.955], [10.452, 2.205, 12.318], [4.824, 8.987, 5.29], [7.979, 6.825, 6.855], [2.811, 2.452, 12.131], [4.503, 6.147, 9.908], [1.075, 5.503, 10.54], [10.348, 5.186, 8.091], [2.507, 0.328, 9.593], [8.35, 7.371, 9.752], [9.706, 1.882, 7.811], [1.414, 0.614, 10.742], [9.407, 3.992, 18.971], [9.186, 6.089, 10.232], [5.014, 4.557, 7.606], [6.434, 1.585, 11.334], [10.426, 5.354, 6.475], [1.465, 5.712, 6.023], [9.398, 2.288, 11.118], [2.252, 9.286, 9.152], [2.702, 5.34, 8.301], [9.71, 3.58, 10.194], [10.083, 3.88, 5.919], [7.868, 2.238, 11.845], [9.359, 0.531, 8.646], [7.016, 2.098, 5.796], [4.957, 0.007, 5.897], [5.346, 5.989, 5.347], [6.513, 0.741, 8.266], [1.21, 9.049, 7.929], [5.143, 7.518, 5.957], [9.977, 2.309, 6.265], [6.91, 6.932, 10.375], [9.13, 9.73, 13.059], [0.964, 5.55, 13.166], [9.336, 6.486, 5.98], [7.905, 10.429, 8.284], [3.967, 0.5, 10.274], [2.366, 6.455, 7.174], [0.948, 1.643, 5.93], [5.928, 0.188, 12.046], [6.352, 1.342, 9.76], [7.331, 5.355, 7.045], [0.206, 7.729, 12.034], [8.602, 1.874, 5.456], [3.964, 3.598, 9.89], [1.222, 7.476, 7.719], [6.362, 3.542, 5.396], [3.753, 7.246, 6.82], [2.174, 0.802, 6.61], [4.258, 7.061, 11.227], [5.979, 4.816, 6.326], [10.334, 9.829, 8.204], [5.356, 10.391, 7.495], [4.13, 4.898, 8.922], [1.809, 9.721, 6.582], [2.73, 7.102, 11.783], [3.969, 3.362, 11.5], [3.577, 0.885, 5.789], [9.335, 0.981, 10.182], [5.44, 2.74, 11.898], [9.248, 8.463, 12.118], [8.545, 7.534, 8.175], [7.693, 5.574, 22.004], [9.321, 1.749, 20.236], [2.441, 6.693, 22.301], [2.359, 6.95, 20.215], [1.412, 4.371, 19.134], [9.443, 1.441, 22.302], [1.036, 7.771, 15.089], [7.691, 8.1, 21.812], [7.314, 2.023, 14.761], [4.191, 4.109, 23.401], [4.183, 2.852, 21.818], [5.942, 8.065, 23.764], [2.441, 1.444, 22.302], [7.15, 4.318, 17.408], [5.943, 6.691, 22.296], [4.191, 9.358, 23.399], [2.444, 5.259, 23.831], [9.152, 9.599, 19.579], [5.794, 4.388, 14.503], [0.688, 8.099, 21.815], [7.406, 10.417, 19.152], [2.671, 0.34, 18.286], [4.403, 2.733, 19.605], [5.945, 5.257, 23.825], [0.69, 2.85, 21.82], [6.014, 6.524, 16.735], [5.645, 8.472, 17.361], [5.943, 1.442, 22.301], [9.442, 2.814, 23.773], [2.439, 8.066, 23.77], [5.942, 0.006, 23.828], [2.443, 0.008, 23.829], [4.191, 0.327, 22.009], [7.691, 2.849, 21.817], [6.148, 1.588, 20.164], [8.164, 2.787, 16.381], [7.764, 3.064, 19.675], [0.607, 2.655, 19.582], [3.765, 8.196, 19.754], [7.705, 1.744, 18.081], [0.586, 7.78, 18.082], [0.692, 9.355, 23.4], [7.692, 9.354, 23.398], [9.443, 0.004, 23.829], [2.157, 9.591, 19.796], [5.79, 9.288, 19.385], [5.112, 6.813, 19.084], [10.043, 7.896, 16.357], [9.809, 6.787, 20.164], [7.692, 0.325, 22.011], [1.574, 5.761, 15.002], [0.039, 5.683, 18.612], [9.441, 8.063, 23.767], [0.285, 8.59, 19.869], [4.315, 1.376, 18.204], [7.694, 4.108, 23.397], [7.286, 9.637, 17.29], [9.441, 5.257, 23.827], [0.904, 1.379, 18.032], [0.692, 4.106, 23.404], [2.521, 1.847, 20.092], [5.941, 2.817, 23.769], [7.36, 4.961, 12.338], [0.692, 0.323, 22.01], [0.694, 5.572, 22.011], [2.441, 2.816, 23.774], [9.444, 6.691, 22.298], [4.183, 8.102, 21.815], [2.15, 10.453, 16.404], [4.191, 5.576, 22.01], [3.716, 8.916, 17.802], [0.355, 5.645, 16.543], [7.215, 3.726, 13.712], [3.847, 4.749, 12.285], [1.194, 0.665, 14.206], [1.526, 1.252, 12.468], [4.163, 4.178, 18.169], [2.934, 4.245, 14.877], [5.573, 5.197, 18.283], [8.295, 4.475, 15.044], [8.3, 7.494, 15.333], [3.417, 6.703, 14.685], [7.545, 9.857, 14.718], [3.335, 10.215, 12.708], [9.8, 9.904, 16.054], [4.64, 8.613, 10.947], [0.511, 0.779, 15.94], [3.07, 9.104, 14.76], [5.365, 9.123, 15.464], [7.718, 5.97, 16.25], [8.015, 7.476, 12.662], [10.001, 2.305, 15.993], [4.183, 5.154, 14.046], [8.756, 6.504, 17.589], [6.06, 4.206, 19.834]]}, "structure_after_r2SCAN": {"cell_angstrom": [10.5, 10.5, 29.0], "elements": "O O O O Si O O Si Si Si O O Si O O O O Si Si O O O O O Si Si O Si O O O O O Si Si Si O Si Si Si Si O O O O O O Si O O O O O O O O O O Si Si Si O O Si O O Si O O O Si O O O Hf O O Hf O O O Hf O O Hf O Hf Hf O O O O Hf Hf Hf O O O Hf Hf O O O O O O O Hf Hf Hf Hf O O Hf Hf O O O O Hf O O Hf Hf O Hf O Hf O O O Hf O O O O O O Hf O O O O O Ti O O Ti O O Ti O O O Pr O O O Ti Pr O Ti O O Ti O O", "tags": "01001011111001110110111010011010100000000111001001101010000100000110111021211212122221222112111221122222221111111222111112112112121212122222121111111111111111111111111", "positions_angstrom": [[6.782, 2.084, 7.409], [8.997, 8.731, 10.461], [2.41, 1.189, 8.206], [6.141, 0.869, 5.169], [1.37, 6.464, 11.812], [6.708, 7.78, 6.437], [5.492, 6.864, 12.404], [4.624, 9.947, 11.49], [10.297, 5.043, 9.701], [7.063, 6.608, 12.001], [10.292, 2.394, 12.325], [4.824, 8.987, 5.29], [7.979, 6.825, 6.855], [2.664, 2.606, 12.003], [4.637, 6.104, 9.869], [1.119, 5.418, 10.579], [10.348, 5.186, 8.091], [2.515, 0.321, 9.614], [8.429, 7.402, 9.748], [9.706, 1.882, 7.811], [1.399, 0.611, 10.742], [10.306, 4.186, 19.366], [9.279, 6.14, 10.241], [5.014, 4.557, 7.606], [6.397, 1.576, 11.278], [10.426, 5.354, 6.475], [1.465, 5.712, 6.023], [9.315, 2.357, 11.048], [2.255, 9.291, 9.147], [2.702, 5.34, 8.301], [9.66, 3.611, 10.103], [10.083, 3.88, 5.919], [7.79, 2.336, 11.751], [9.359, 0.531, 8.646], [7.016, 2.098, 5.796], [4.957, 0.007, 5.897], [5.346, 5.989, 5.347], [6.513, 0.741, 8.266], [1.21, 9.049, 7.929], [5.143, 7.518, 5.957], [9.977, 2.309, 6.265], [7.012, 7.008, 10.41], [9.534, 9.846, 12.862], [1.151, 5.689, 13.216], [9.336, 6.486, 5.98], [7.905, 10.429, 8.284], [3.933, 0.452, 10.383], [2.366, 6.455, 7.174], [0.948, 1.643, 5.93], [6.122, 0.098, 11.885], [6.287, 1.411, 9.7], [7.331, 5.355, 7.045], [0.379, 7.741, 11.912], [8.602, 1.874, 5.456], [3.955, 3.618, 9.899], [1.222, 7.476, 7.719], [6.362, 3.542, 5.396], [3.753, 7.246, 6.82], [2.174, 0.802, 6.61], [4.409, 7.077, 11.145], [5.979, 4.816, 6.326], [10.334, 9.829, 8.204], [5.356, 10.391, 7.495], [4.13, 4.898, 8.922], [1.809, 9.721, 6.582], [2.877, 7.057, 11.67], [3.958, 3.387, 11.506], [3.577, 0.885, 5.789], [9.308, 1.008, 10.18], [5.31, 2.577, 11.895], [9.458, 8.506, 12.018], [8.545, 7.534, 8.175], [8.669, 5.691, 21.797], [10.23, 1.712, 19.981], [3.417, 6.81, 22.093], [3.329, 7.164, 20.003], [2.164, 4.486, 18.589], [10.419, 1.558, 22.095], [1.469, 7.873, 15.356], [8.667, 8.217, 21.605], [7.969, 2.067, 14.685], [5.167, 4.226, 23.193], [5.159, 2.97, 21.61], [6.917, 8.183, 23.556], [3.417, 1.561, 22.095], [8.272, 4.391, 17.52], [6.919, 6.809, 22.088], [5.166, 9.475, 23.191], [3.42, 5.376, 23.623], [10.34, 9.523, 18.817], [5.963, 4.066, 14.55], [1.664, 8.216, 21.607], [8.51, 10.452, 18.858], [3.573, 0.538, 18.019], [5.354, 2.832, 19.394], [6.92, 5.374, 23.617], [1.665, 2.967, 21.612], [6.94, 6.453, 16.522], [6.612, 8.422, 17.166], [6.918, 1.559, 22.093], [10.418, 2.931, 23.565], [3.415, 8.183, 23.563], [6.917, 0.123, 23.62], [3.418, 0.125, 23.621], [5.167, 0.444, 21.801], [8.667, 2.967, 21.609], [7.096, 1.659, 19.953], [8.971, 2.943, 16.157], [8.621, 3.126, 19.457], [1.512, 2.838, 19.404], [4.768, 8.399, 19.551], [8.646, 1.781, 17.83], [1.58, 7.611, 17.862], [1.667, 9.472, 23.192], [8.668, 9.471, 23.19], [10.418, 0.122, 23.622], [3.14, 9.754, 19.535], [6.835, 9.383, 19.136], [6.014, 6.938, 18.841], [10.549, 8.49, 16.62], [10.764, 6.901, 20.024], [8.668, 0.442, 21.803], [1.763, 5.865, 15.01], [0.657, 5.754, 18.398], [10.417, 8.18, 23.559], [1.424, 8.541, 19.602], [5.242, 1.52, 17.963], [8.669, 4.225, 23.19], [8.303, 9.584, 17.039], [10.417, 5.374, 23.619], [1.809, 1.595, 17.829], [1.668, 4.223, 23.196], [3.454, 2.025, 19.864], [6.916, 2.934, 23.561], [7.399, 5.066, 12.379], [1.668, 0.44, 21.802], [1.67, 5.689, 21.803], [3.416, 2.934, 23.567], [10.42, 6.808, 22.09], [5.159, 8.219, 21.607], [2.968, 10.682, 16.176], [5.167, 5.693, 21.802], [4.682, 9.05, 17.587], [0.308, 5.417, 16.353], [7.484, 3.769, 13.703], [4.03, 4.725, 12.381], [1.653, 0.845, 14.044], [1.359, 1.453, 12.376], [5.149, 4.27, 17.947], [2.97, 4.174, 14.937], [6.553, 5.286, 18.12], [8.604, 4.594, 14.884], [9.208, 7.674, 15.245], [3.752, 6.558, 14.798], [8.138, 10.131, 14.617], [3.826, 9.783, 12.838], [10.495, 10.392, 15.981], [4.772, 8.581, 10.656], [1.314, 1.131, 15.838], [3.782, 8.928, 14.917], [6.176, 9.063, 15.353], [8.794, 6.166, 16.15], [8.184, 7.603, 12.675], [10.848, 2.688, 15.812], [4.355, 4.936, 14.187], [9.411, 6.999, 17.691], [6.934, 4.297, 19.725]]}, "notes_on_the_results": {"known_limit": "Where our DFT code holds a lanthanide's 4f shell in the core, it uses pslibrary's PAW files with an added f projector. That projector was set by agreement with VASP, so a repeat in VASP isn't wholly independent. "}, "run_times": ["melt and quench of 2 cells with the learned potential PET-MAD, 64 runs (167 atoms): 2,218 to 6,392 s each on 4 vCPUs (AMD EPYC, Intel Xeon).", "r²SCAN relaxation in our DFT code, 128 runs (167 atoms): 130 to 1,013 s each on 16 vCPUs (AMD EPYC, Intel Xeon).", "HSE06 single point in our DFT code, 4 runs (167 atoms): 500 to 757 s each on 16 vCPUs (AMD EPYC)."]}